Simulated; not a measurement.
{"formula": "La3PdN", "space_group": "P2/m", "property": "plasma frequency and Fermi velocity", "method": {"name": "r²SCAN+rVV10", "program": "The DFT code and BoltzTraP2 26.3.1", "known_error": "In our tests on 28 metals, its plasma frequencies missed the measured ones by 13% in the median and were mostly too high, most of all in the magnets Fe and FeSn, at 1.7 and 2.6 times the measured."}, "notes": ["BoltzTraP2 interpolated the bands from 592 irreducible k-points. The sums over the Fermi surface are at 300 K, without spin–orbit coupling. The plasma frequency is Drude's, unscreened. All electrons are taken to have one mean free path λ, which isn't calculated. Correlations that make electrons heavier are left out.", "These are the figures of the magnetic order that is given, and can change much with that order."], "caution": "The crystal's structure or ground state is in some doubt; see the notes after the results.", "structure": {"cell": {"a": 7.8, "b": 3.761, "c": 8.824, "beta": 106.76}, "sites": [["La", "2m", 0.2025, 0, 0.4605], ["La", "2m", 0.4077, 0, 0.1552], ["La", "2n", 0.1642, 0.5, 0.8049], ["Pd", "1a", 0, 0, 0], ["Pd", "1h", 0.5, 0.5, 0.5], ["N", "1e", 0.5, 0.5, 0], ["N", "1f", 0, 0.5, 0.5]], "relaxed_in": "r²SCAN+rVV10", "starting_structure": "a calculated one from the Alexandria database"}, "values": {"plasma_frequency_eV": 2.05, "rms_fermi_velocity_1e5_m_per_s": 2.84, "resistivity_times_mean_free_path_1e-16_ohm_m2": 34.7, "lowest_plasma_frequency_eV": 1.41, "highest_plasma_frequency_eV": 2.62, "resistivity_times_mean_free_path_along_best_axis_1e-16_ohm_m2": 21.5, "resistivity_times_mean_free_path_along_worst_axis_1e-16_ohm_m2": 70.8, "spin_polarisation_of_current_percent": 4}, "ground_state": {"method": "r²SCAN+rVV10", "program": "dft", "energy_above_hull_meV_per_atom": 94, "magnetic_order": "ferromagnetic"}, "notes_on_the_results": {"notes": ["The plasma frequency is 2.62 eV along b, 1.95 at 2° from the normal to the ab plane and 1.41 at 2° from a, with a root mean square of 2.05.", "The resistivity times λ is 21.5 × 10⁻¹⁶ Ω m² along b, 39.0 at 3° from the normal to the ab plane and 70.8 at 3° from a, with a harmonic mean of 34.7.", "The mean plasma frequency is 1.48 eV for the majority spin and 1.42 eV for the minority spin, which add in squares. In these sums the two spins have 0.23 and 0.27 states per eV and atom, with root-mean-square velocities of 3.04 and 2.66 × 10⁵ m/s. With one relaxation time, the current's spin polarisation is 4%, in favour of the majority spin.", "The remaining notes are on the crystal's structure and ground state.", "The crystal lies 94 meV per atom above another structure of this formula, one built by analogy with a form of La₃ZnN, in space group Pnma.", "DFT often gives a metal weak moments that the real one lacks, so this one's may not be real."]}, "run_times": {"this_property": ["r²SCAN+rVV10 single point with band energies, 5 runs (10 atoms, 360 k-points, spin-polarised): from 85 s to 3.2 min (both of those: bands at 320 k-points) on 16 vCPUs (Intel Xeon), summing to 9.7 min.", "BoltzTraP2, band interpolation and Boltzmann transport, 3 runs (10 atoms): from 4 s (13 bands, 237 irreducible k-points) to 5 s (14 bands, 592 irreducible k-points) on 4 vCPUs (AMD EPYC), summing to 14 s.", "Together these used 2.6 vCPU-hours."]}}